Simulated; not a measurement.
{"series": "The residual resistivity of amorphous Ta–Si–C with Ta:Si about 2:3", "what_changes": "the share of C", "about": "These values are gathered from the members' own records, and the series may have further members that aren't given here. A pair of members is compared in the methods that have both. The methods disagree on it if two put it in opposite orders, each by more than any stated margin, and it's otherwise too close to tell if one is within that margin. Signs are counted likewise. A percentage is null where the mean size is within the margin. Agreement between methods doesn't show that they're right.", "quantities": [{"quantity": "the residual resistivity, in µΩ·cm", "methods_and_checks": ["The Kubo–Greenwood formula on plane-wave DFT in VASP, with our own extrapolation from an added scattering rate η to none, in three glasses of about 140 atoms that a learned potential quenched, with their atoms at rest after relaxations by a learned potential and then PBEsol. The cells' scatter leaves a value unsure by several per cent or more, in all the methods alike, so close members' order is unsure. We haven't tested the size of the glass's cell, or the speed of its quench. This method missed its lab check on glasses. r²SCAN (or PBEsol, for one with moments) was off by a factor of 1.5 on average, where our limit for passing is 1.35, against the measured resistivities of 14 amorphous alloys of transition metals with Si, Al or N. It was too low for 12 of them, and sevenfold too low for the richest in Si. It also put two of Ti with Si in the wrong order, among three pairs that differ only in composition. All were of two elements, only one had N, and none had Cu, Ru, Rh, Ir, B, C, O or two transition metals."], "members": [{"member": "10.0 at.% C", "note": "In our lab check, glasses with 65% of Si or more came out too low, by up to sevenfold. Up to 2 of a cell's light atoms ended within 1.6 Å of another, and so are bonded to each other.", "r²SCAN": 179.0, "PBEsol": 170.0, "LDA": 171.0}, {"member": "25.0 at.% C", "note": "In our lab check, glasses with 65% of Si or more came out too low, by up to sevenfold. Up to 12 of a cell's light atoms ended within 1.6 Å of another, and so are bonded to each other. A relaxation stopped early, with forces of up to 0.15 eV/Å and pressures of up to 0.1 GPa.", "r²SCAN": 208.0, "PBEsol": 196.0, "LDA": 197.0}], "agreement": {"margin": 10.0, "all methods": {"on_each_member's_sign": {"agree": 2, "disagree": 0}, "on_each_pair's_order": {"agree": 1, "disagree": 0}}, "PBEsol against r²SCAN": {"on_each_member's_sign": {"agree": 2, "disagree": 0}, "on_each_pair's_order": {"agree": 1, "disagree": 0}, "mean_difference": -10.5, "mean_absolute_difference_as_percent_of_the_mean_size": 5.4, "mean_absolute_difference_in_changes_between_members_as_percent_of_their_mean_size": 10.3}, "LDA against r²SCAN": {"on_each_member's_sign": {"agree": 2, "disagree": 0}, "on_each_pair's_order": {"agree": 1, "disagree": 0}, "mean_difference": -9.5, "mean_absolute_difference_as_percent_of_the_mean_size": 4.9, "mean_absolute_difference_in_changes_between_members_as_percent_of_their_mean_size": 10.3}}}]}